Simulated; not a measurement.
{"formula": "Ga8SbAs7", "space_group": "F-43m", "property": "thermal expansion", "method": {"name": "the quasi-harmonic approximation to first order (Grüneisen's relation), by finite displacements in r²SCAN", "program": "The DFT code for the forces and stresses, with our own scripts for the phonons and their sums", "known_error": "In our test of r²SCAN on 31 insulators without moments, mostly simple and all bonded in three dimensions, the mean coefficient near 300 K was typically 9% from the measured one, and nine in ten were within 20%."}, "notes": ["The phonons are frozen waves at 3 special wavevectors, in supercells of up to 64 atoms, with the crystal pulled and pushed by up to 0.8%.", "The modes and the stiffness are kept as at 0 K, so above 300 K a real crystal's coefficient usually rises further than these do.", "The full quasi-harmonic approximation, which lets the crystal soften as it swells and here, as a simplification, takes each frequency as a straight line in the strain, tends to overshoot in insulators.", "The listed modes are at the volume of 0 K, and their Grüneisen parameters are for pressure from all sides. A single mode's is less sure than a group's, above all at a low frequency.", "Left out are defects, melting and other changes of phase, and any anharmonicity beyond the modes' shift with strain.", "A mean coefficient is over the directions, and at one temperature unless a range is named. The bulk moduli are Reuss's bound. Those at 0 and 300 K are the static lattice's at those temperatures' volumes, so they have only the softening that comes from swelling. The modes are grouped by frequency, and their Grüneisen parameters are weighted by heat capacity. Those, the thermal pressures and any compliances are at the volume of 0 K with zero-point motion, and the mean coefficient is the thermal pressure over three times the modulus there.", "Wavevectors q are in the reciprocal axes of the conventional cell.", "The values leave out spin–orbit coupling.", "The remaining notes are on the crystal's structure and ground state.", "With spin–orbit coupling a gap in r²SCAN is usually too narrow, so it needn't be nearer the real one than the gap without."], "caution": "The crystal's structure or ground state is in some doubt; see the notes after the results.", "structure": {"cell": {"a": 11.455}, "sites": [["Ga", "16e", 0.1295, 0.1295, 0.1295], ["Ga", "16e", 0.6247, 0.6247, 0.6247], ["Sb", "4a", 0, 0, 0], ["As", "4b", 0.5, 0.5, 0.5], ["As", "24g", 0.0001, 0.25, 0.25]], "relaxed_in": "r²SCAN", "starting_structure": "an ordered model of a disordered alloy, made by putting other elements into a structure from the Materials Project or the Crystallography Open Database and relaxing it with the learned potential PET-OMat"}, "values": {"mean_linear_expansion_at_300_K_1e-6_per_K": 6.7, "mean_linear_expansion_by_temperature_1e-6_per_K": {"100 K": 3.2, "200 K": 6.0, "300 K": 6.7, "400 K": 7.0, "500 K": 7.2, "700 K": 7.3, "1000 K": 7.4, "1300 K": 7.4}, "mean_linear_expansion_from_300_to_1000_K_1e-6_per_K": 7.2, "fully_quasi_harmonic_expansion_at_300_K_1e-6_per_K": 6.9, "mean_gruneisen_parameter_at_300_K": 0.84, "mean_frequency_by_third_of_the_modes_cm-1": {"lowest": 80, "middle": 194, "highest": 252}, "gruneisen_parameter_by_third_of_the_modes": {"lowest": 0.0, "middle": 1.2, "highest": 1.4}, "part_of_mean_expansion_by_third_of_the_modes_1e-6_per_K": {"lowest": -0.1, "middle": 3.3, "highest": 3.6}, "thermal_pressure_at_300_K_MPa_per_K": 1.4, "zero_point_swelling_percent_of_volume": 0.37, "volume_at_300_K_Å3_per_atom": 23.66, "density_at_300_K_g_per_cm3": 5.28, "static_bulk_modulus_GPa": 69, "bulk_modulus_at_0_K_GPa": 68, "bulk_modulus_at_300_K_GPa": 67, "heat_capacity_at_constant_pressure_at_300_K_J_per_K_mol_atoms": 23.4, "specific_heat_at_300_K_J_per_g_K": 0.311, "calculated_wavevectors": [{"at": "q = (1/2, 0, 0)", "percent_of_zone": 25.0, "modes_as_cm-1_and_gruneisen_parameter": [[43, 0.4], [43, 0.4], [64, -0.7], [64, -0.7], [65, 1.3], [68, -0.6], [69, -0.6], [77, 0.0], [79, -0.5], [79, -0.5], [81, -0.1], [81, -0.1], [83, 0.1], [90, -0.2], [90, -0.2], [95, -0.2], [95, -0.3], [173, 0.88], [174, 0.89], [174, 0.89], [178, 1.14], [182, 1.0], [198, 1.31], [198, 1.31], [212, 1.13], [215, 1.15], [225, 1.53], [225, 1.53], [228, 1.46], [232, 1.4], [236, 1.73], [239, 1.63], [239, 1.63], [241, 1.57], [244, 1.46], [244, 1.46], [247, 1.55], [248, 1.49], [248, 1.49], [250, 1.18], [253, 1.41], [253, 1.32], [253, 1.32], [254, 1.46], [257, 1.31], [260, 1.37], [260, 1.37], [276, 1.08]]}, {"at": "q = (1/2, 1/2, 0)", "percent_of_zone": 50.0, "modes_as_cm-1_and_gruneisen_parameter": [[46, -0.1], [61, 0.5], [63, -0.6], [66, -0.4], [74, 0.0], [77, 0.2], [80, -0.3], [80, -0.1], [81, -0.6], [87, -0.1], [87, -0.1], [89, 0.2], [92, -0.1], [94, 0.8], [99, 0.2], [101, 0.2], [109, 0.1], [151, 1.0], [153, 1.1], [170, 1.18], [172, 1.16], [175, 0.93], [180, 0.93], [193, 1.26], [207, 1.27], [214, 1.52], [216, 1.48], [226, 1.4], [232, 1.36], [235, 1.7], [236, 1.57], [239, 1.46], [240, 1.59], [242, 1.44], [242, 1.51], [243, 1.48], [248, 1.44], [249, 1.44], [250, 1.49], [250, 1.4], [252, 1.43], [252, 1.47], [254, 1.34], [255, 1.32], [258, 1.29], [261, 1.4], [262, 1.32], [270, 1.12]]}, {"at": "W", "percent_of_zone": 25.0, "modes_as_cm-1_and_gruneisen_parameter": [[68, -0.1], [68, -0.1], [72, 0.1], [73, 0.0], [81, 0.1], [81, 0.3], [82, 0.1], [84, 0.3], [88, 0.0], [88, -0.1], [88, 0.0], [90, 0.0], [101, 0.2], [110, 0.1], [111, 0.2], [113, 0.2], [131, 1.2], [131, 1.1], [132, 1.1], [137, 1.2], [172, 1.13], [174, 1.15], [175, 1.12], [179, 1.14], [207, 1.39], [209, 1.38], [210, 1.43], [214, 1.35], [234, 1.71], [236, 1.46], [237, 1.49], [238, 1.57], [240, 1.41], [241, 1.56], [241, 1.54], [242, 1.54], [246, 1.51], [248, 1.39], [250, 1.36], [251, 1.52], [252, 1.5], [252, 1.56], [256, 1.39], [258, 1.35], [259, 1.2], [264, 1.29], [264, 1.29], [266, 1.15]]}]}, "ground_state": {"method": "r²SCAN", "program": "dft", "energy_above_hull_meV_per_atom": 18, "magnetic_order": "none"}, "notes_on_the_results": {"notes": ["As a check, a set that samples the zone more coarsely (2 special wavevectors, in supercells of up to 32 atoms) gives a mean coefficient of 6.7 × 10⁻⁶/K and a mean Grüneisen parameter of 0.83. Both sets were chosen by the learned potentials PET-OMAD and PET-MAD, which give 6.0 and 7.0 × 10⁻⁶/K for the mean coefficient, on structures that the potentials relaxed and DFT didn't.", "In the coarser set of wavevectors, the Grüneisen parameters of the groups of modes differ by up to 0.08, and their mean frequencies by up to 4%.", "Modes with a negative Grüneisen parameter cancel 6% of what the rest adds to the mean coefficient. In the coarser set that share is 8%.", "In DFT the crystal has no imaginary mode at the wavevectors that were calculated for these numbers, near the volume that zero-point motion gives it. It is stable throughout the zone in the learned potentials PET-OMAD, PET-MAD and PET-OMat, on structures that the potentials relaxed and DFT didn't.", "A separate calculation of its harmonic spectrum, by frozen waves, found no imaginary mode at its own wavevectors.", "The remaining notes are on the crystal's structure and ground state.", "Without spin–orbit coupling, a narrow gap in r²SCAN of a compound of Sb, Te, Hg or Tl can be too wide as well as too narrow."]}, "run_times": {"this_property": ["The learned potential PET-OMAD, relaxation, and quasi-harmonic phonons in supercells (16-atom unit cell): 42 s on 4 vCPUs (AMD EPYC).", "The learned potential PET-MAD, relaxation, and quasi-harmonic phonons in supercells (16-atom unit cell): 75 s on 4 vCPUs (AMD EPYC).", "The learned potential PET-OMat, relaxation, and quasi-harmonic phonons in supercells (16-atom unit cell): 91 s on 4 vCPUs (AMD EPYC).", "r²SCAN single point, 12 runs (16 atoms, 5×5×5 k-mesh): 20 to 42 s each on 4 vCPUs (AMD EPYC), summing to 6.4 min.", "r²SCAN single point, 96 runs: from 58 s (32 atoms, 72 k-points) to 5.0 min (64 atoms, 45 k-points) on 16 vCPUs, summing to 3.1 h.", "Together these used 51 vCPU-hours."]}}